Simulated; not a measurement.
{"formula": "CdSiP2", "space_group": "I-42d", "property": "sound speeds, the Debye temperature, and rough estimates of the thermal conductivity", "method": {"name": "Christoffel's equation for sound, starting from the crystal as relaxed in r²SCAN+rVV10", "program": "dft", "run_in": "r²SCAN+rVV10", "by_quantity": ["Debye temperature, longitudinal speed of sound, transverse speed of sound: r²SCAN+rVV10, from the elastic constants"], "in_general": "The elastic constants, from strained cells in the ground state's own method, give the speeds and the Debye temperature. Cahill's model gives the conductivity of a glass, and Slack's formula a rough one for the crystal, with no scattering calculated and the anharmonicity guessed from Poisson's ratio. In our test on 51 measured crystals, with r²SCAN's elastic constants, Slack's was typically off by a factor of 2.6, either way. The ground state's own program gives the stresses. Our own scripts fit the elastic constants to them, and apply the published formulas."}, "values": {"longitudinal_sound_speed_of_a_polycrystal_in_km/s": 5.96, "shear_sound_speed_of_a_polycrystal_in_km/s": 3.25, "Debye_mean_of_the_sound_speeds_in_km/s": 3.59, "highest_sound_speed_in_any_direction_in_km/s": 6.35, "lowest_sound_speed_in_any_direction_in_km/s": 2.5, "acoustic_impedance_of_a_polycrystal_in_MRayl": 23.8, "Debye_temperature_from_the_elastic_constants_in_K": 387, "least_lattice_thermal_conductivity_at_300_K_by_Cahill's_model_in_W/(m_K)": 0.81, "lattice_thermal_conductivity_at_300_K_by_Slack's_formula_in_W/(m_K)": 7.3}, "structure": {"cell": {"a": 5.679, "c": 10.443}, "sites": [["Cd", "4a", 0, 0, 0], ["Si", "4b", 0, 0, 0.5], ["P", "8d", 0.2956, 0.25, 0.125]], "relaxed_in": "r²SCAN+rVV10", "starting_structure": "a calculated one from the Open Quantum Materials Database"}, "notes_on_the_results": {"notes": ["Sound, from the elastic constants by the DFT code's r²SCAN+rVV10: in a polycrystal 5.96 km/s lengthwise and 3.25 in shear, from a bulk modulus of 85.5 GPa, a shear modulus of 42.1 GPa and a density of 3.99 g/cm³. Its acoustic impedance is 23.8 MRayl.", "The three waves' speeds in km/s are 5.69, 3.80 and 3.67 along a; 5.27, 3.80 and 3.80 along c. Over all directions they range from 2.50 to 6.35.", "Debye temperature: 387 K, from a mean speed of 3.59 km/s, which is over the single crystal's directions and weights the slowest waves most.", "Cahill's model gives 0.81 W/(m K) at 300 K for the conductivity that its lattice would have as a glass, which is roughly the least that it could have.", "Slack's formula gives 7.3 W/(m K) at 300 K, for 8 atoms in the primitive cell and a Grüneisen parameter of 1.70, which is only guessed from Poisson's ratio, 0.29. No scattering of phonons was calculated."]}, "run_times": {"this_calculation": ["r²SCAN+rVV10 relaxation in a fixed cell for the elastic constants, 4 runs (8 atoms, 5×5×5 k-mesh): from 23 s to 42 s (both of those: 5 steps) on 16 vCPUs, summing to 2.3 min.", "r²SCAN+rVV10 relaxation in a fixed cell for the elastic constants (8 atoms, 5×5×5 k-mesh, 2 steps): 31 s on 4 vCPUs (Intel Xeon).", "Together these used 39 vCPU-minutes."]}}